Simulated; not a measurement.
{"formula": "HfMn5Al7", "space_group": "Imm2", "property": "Bader charges", "method": {"name": "r²SCAN, with Bader's analysis of the density", "program": "our DFT code", "known_error": "In our tests on over 100 crystals, our DFT code's and VASP's mean charges of an element differed by 0.01 e in the median, and by about 0.3 e at most, in perchlorates, where our DFT code's match a calculation with all the electrons."}, "notes": ["Sites are numbered by element in the order of the structure's list, and are given only where an element's atoms differ by 0.05 e or more.", "A Bader charge is not an oxidation state: in a salt it's usually smaller, and in an alloy it also counts how the atoms share the space.", "Our own script averages the atoms' charges, and gives any maximum of the density on a bond between two like atoms of a non-metal or metalloid to those atoms.", "Electrons between the atoms, as in an electride, count as an atom's unless the density has a maximum there.", "The values leave out spin–orbit coupling.", "The remaining notes are on the crystal's structure and ground state.", "r²SCAN can give a metal moments that are too large, or that the real one lacks, and can choose the wrong order."], "caution": "The crystal's structure or ground state is in some doubt; see the notes after the results.", "values": {"mean_charges_e": {"Hf": 1.42, "Mn": -1.04, "Al": 0.54}, "charges_of_unlike_sites_e": {"Mn1": -0.61, "Mn2": -1.15, "Al1": 0.38, "Al2": 0.63, "Al3": 0.54, "Al4": 0.62, "Al5": 0.5}, "mean_basin_volumes_Å3": {"Hf": 15.9, "Mn": 17.1, "Al": 12.7}}, "structure": {"cell": {"a": 5.069, "b": 8.659, "c": 8.686}, "sites": [["Hf", "2a", 0, 0, 0], ["Mn", "2b", 0, 0.5, 0.2747], ["Mn", "8e", 0.2422, 0.2509, 0.7576], ["Al", "2a", 0, 0, 0.3424], ["Al", "2a", 0, 0, 0.6654], ["Al", "2b", 0, 0.5, 0.7279], ["Al", "4d", 0, 0.2982, 0.4973], ["Al", "4d", 0, 0.3417, 0.0181]], "relaxed_in": "r²SCAN", "starting_structure": "a calculated one from the Alexandria database"}, "ground_state": {"method": "r²SCAN", "program": "our DFT code", "energy_above_hull_meV_per_atom": 88, "magnetic_order": "antiferromagnetic"}, "notes_on_the_results": {"notes": ["The remaining notes are on the crystal's structure and ground state.", "In its magnetic order, a distortion strains the crystal by up to 0.4% and shifts atoms by up to 0.02 Å, which is averaged out in the structure that is given."]}, "run_times": {"this_property": ["Our DFT code, r²SCAN single point with Bader charges (26 atoms, 300 k-points, spin-polarised): 3.0 min on 16 vCPUs (AMD EPYC)."]}}